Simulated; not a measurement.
{"material": "amorphous Hf₀.₇Ti₀.₃O₂ on GaN", "family": "amorphous insulators on GaN and silicon carbide", "design": {"channel": "GaN", "host": "Hf", "guest": "Ti", "share": 0.3, "nitrogen": 0}, "what": "one periodic stack of amorphous Hf₀.₇Ti₀.₃O₂ and GaN(0001), with two interfaces", "formula": "Ga120Hf25Ti11H18N120O81", "method": "Quenched from the melt with the learned potential PET-MAD, and partly relaxed in r²SCAN with the channel's inner planes held. The barriers use this stack's line-up, HSE06 edges for the channel, and dielectric-dependent PBE0 edges for the vibrating glass. The channel is two mirrored halves, whose backs are capped with hydrogen and face each other across a gap.", "check_against_measurements": {"summary": "Barriers for holes were compared with 18 photoemission values from three groups, mostly of simple oxides on GaN. A change of insulator within one group's values was 0.63 eV off, against 1.03 eV for predicting no change, but among the metal oxides alone it was hardly better than predicting no change. Barriers for electrons failed the same check (1.6 eV off, no better than no change), and oxynitrides, the interface's own dipole and the other properties are unchecked.", "properties": {"barrier for holes": {"bar": "missed, with an error in a change of 0.63 eV, where 0.5 was allowed and predicting no change gives 1.03", "least_change_taken_as_resolved": "0.65 eV"}}, "failed": {"barrier for electrons": "an error in a change of 1.63 eV, against a bar of 0.50 and 1.60 for predicting no change"}}, "known_limit": "Against 12 measured cases on GaN and SiC, ten of this method's conduction edges were within about 0.8 eV, as often high as low. MgO's was about 3 eV too low, and that of an oxide of Al and Ti 1.5 eV too high. So a change in the barrier for electrons between insulators was no better than predicting none.", "caveats": ["By our own rule, a cell is partly crystallised if its cations' strongest Bragg peak is over half a perfect crystal's. Glassy ones have 0.15 to 0.4 of it, and some lie between.", "The hybrid's gaps of these glasses can miss those of real films by about 2 eV either way. Silica's is 9.9 eV against a measured 8.9 (Afanas'ev and Stesmans, 2000), and MgO's barriers on GaN are 2.3 eV for holes and 0.1 for electrons, against a measured 1.2 and 2.8 (Supardan and colleagues, 2019)."], "against_photoemission": "This very pair wasn't compared. In the check's HfO₂ on GaN, the barrier for holes is 0.31 eV above the median of 2 series of measurements (whose values span 1.3 eV). This design may miss by another amount.", "quench_ps": 13.8, "partly_crystallised": false, "strongest_bragg_peak_of_the_cations": 0.234, "barriers_ev": {"electrons": 0.656, "holes": 1.48}, "r2scan_gap_at_one_k_point_ev": 2.045, "largest_force_left_ev_angstrom": 0.044, "structure_from_learned_potential": {"lattice_angstrom": [[9.567, 5.524, 0.0], [-9.567, 5.524, 0.0], [0.0, 0.0, 45.369]], "sites_fractional": [["Ga", 0.998, 0.4955, 0.6175], ["Ga", 0.164, 0.8285, 0.6184], ["Ga", 0.994, 0.9958, 0.6173], ["Ga", 0.1648, 0.3287, 0.6186], ["Ga", 0.3331, 0.6584, 0.62], ["Ga", 0.3262, 0.1532, 0.6215], ["Ga", 0.499, 0.4929, 0.618], ["Ga", 0.6678, 0.8324, 0.6174], ["Ga", 0.4949, 0.9921, 0.6189], ["Ga", 0.6585, 0.3253, 0.6179], ["Ga", 0.833, 0.6617, 0.6166], ["Ga", 0.8282, 0.1645, 0.622], ["N", 0.1672, 0.6619, 0.6048], ["N", 0.3308, 0.9929, 0.6045], ["N", 0.1662, 0.1637, 0.6049], ["N", 0.3305, 0.4938, 0.6044], ["N", 0.4947, 0.8268, 0.6044], ["N", 0.4907, 0.322, 0.6043], ["N", 0.6665, 0.663, 0.6044], ["N", 0.8306, 0.0029, 0.6039], ["N", 0.6626, 0.1582, 0.6051], ["N", 0.8285, 0.4906, 0.6038], ["N", 0.9996, 0.8309, 0.6038], ["N", 0.9965, 0.3271, 0.6054], ["Ga", 0.1677, 0.6665, 0.5616], ["Ga", 0.3334, 0.9998, 0.5616], ["Ga", 0.1678, 0.1669, 0.5618], ["Ga", 0.3327, 0.4995, 0.5615], ["Ga", 0.4986, 0.8326, 0.5616], ["Ga", 0.4979, 0.3311, 0.5616], ["Ga", 0.6665, 0.6663, 0.5612], ["Ga", 0.8332, 0.0015, 0.5614], ["Ga", 0.6667, 0.165, 0.5619], ["Ga", 0.8326, 0.4983, 0.561], ["Ga", 0.0007, 0.8336, 0.561], ["Ga", 0.9991, 0.3317, 0.5618], ["N", 0.0, 0.5, 0.5471], ["N", 0.1667, 0.8333, 0.5471], ["N", 0.0, 0.0, 0.5471], ["N", 0.1667, 0.3333, 0.5471], ["N", 0.3333, 0.6667, 0.5471], ["N", 0.3333, 0.1667, 0.5471], ["N", 0.5, 0.5, 0.5471], ["N", 0.6667, 0.8333, 0.5471], ["N", 0.5, 0.0, 0.5471], ["N", 0.6667, 0.3333, 0.5471], ["N", 0.8333, 0.6667, 0.5471], ["N", 0.8333, 0.1667, 0.5471], ["Ga", 0.0, 0.5, 0.5039], ["Ga", 0.1667, 0.8333, 0.5039], ["Ga", 0.0, 0.0, 0.5039], ["Ga", 0.1667, 0.3333, 0.5039], ["Ga", 0.3333, 0.6667, 0.5039], ["Ga", 0.3333, 0.1667, 0.5039], ["Ga", 0.5, 0.5, 0.5039], ["Ga", 0.6667, 0.8333, 0.5039], ["Ga", 0.5, 0.0, 0.5039], ["Ga", 0.6667, 0.3333, 0.5039], ["Ga", 0.8333, 0.6667, 0.5039], ["Ga", 0.8333, 0.1667, 0.5039], ["N", 0.1667, 0.6667, 0.4898], ["N", 0.3333, 1.0, 0.4898], ["N", 0.1667, 0.1667, 0.4898], ["N", 0.3333, 0.5, 0.4898], ["N", 0.5, 0.8333, 0.4898], ["N", 0.5, 0.3333, 0.4898], ["N", 0.6667, 0.6667, 0.4898], ["N", 0.8333, 1.0, 0.4898], ["N", 0.6667, 0.1667, 0.4898], ["N", 0.8333, 0.5, 0.4898], ["N", 0.0, 0.8333, 0.4898], ["N", 1.0, 0.3333, 0.4898], ["Ga", 0.1667, 0.6667, 0.4467], ["Ga", 0.3333, 1.0, 0.4467], ["Ga", 0.1667, 0.1667, 0.4467], ["Ga", 0.3333, 0.5, 0.4467], ["Ga", 0.5, 0.8333, 0.4467], ["Ga", 0.5, 0.3333, 0.4467], ["Ga", 0.6667, 0.6667, 0.4467], ["Ga", 0.8333, 1.0, 0.4467], ["Ga", 0.6667, 0.1667, 0.4467], ["Ga", 0.8333, 0.5, 0.4467], ["Ga", 0.0, 0.8333, 0.4467], ["Ga", 1.0, 0.3333, 0.4467], ["N", 0.0, 0.5, 0.4326], ["N", 0.1667, 0.8333, 0.4326], ["N", 0.0, 0.0, 0.4326], ["N", 0.1667, 0.3333, 0.4326], ["N", 0.3333, 0.6667, 0.4326], ["N", 0.3333, 0.1667, 0.4326], ["N", 0.5, 0.5, 0.4326], ["N", 0.6667, 0.8333, 0.4326], ["N", 0.5, 0.0, 0.4326], ["N", 0.6667, 0.3333, 0.4326], ["N", 0.8333, 0.6667, 0.4326], ["N", 0.8333, 0.1667, 0.4326], ["Ga", 0.0, 0.5, 0.3895], ["Ga", 0.1667, 0.8333, 0.3895], ["Ga", 0.0, 0.0, 0.3895], ["Ga", 0.1667, 0.3333, 0.3895], ["Ga", 0.3333, 0.6667, 0.3895], ["Ga", 0.3333, 0.1667, 0.3895], ["Ga", 0.5, 0.5, 0.3895], ["Ga", 0.6667, 0.8333, 0.3895], ["Ga", 0.5, 0.0, 0.3895], ["Ga", 0.6667, 0.3333, 0.3895], ["Ga", 0.8333, 0.6667, 0.3895], ["Ga", 0.8333, 0.1667, 0.3895], ["N", 0.1667, 0.6667, 0.3753], ["N", 0.3333, 1.0, 0.3753], ["N", 0.1667, 0.1667, 0.3753], ["N", 0.3333, 0.5, 0.3753], ["N", 0.5, 0.8333, 0.3753], ["N", 0.5, 0.3333, 0.3753], ["N", 0.6667, 0.6667, 0.3753], ["N", 0.8333, 1.0, 0.3753], ["N", 0.6667, 0.1667, 0.3753], ["N", 0.8333, 0.5, 0.3753], ["N", 0.0, 0.8333, 0.3753], ["N", 1.0, 0.3333, 0.3753], ["H", 0.3333, 1.0, 0.3529], ["H", 0.1667, 0.1667, 0.3529], ["H", 0.3333, 0.5, 0.3529], ["H", 0.5, 0.8333, 0.3529], ["H", 0.6667, 0.6667, 0.3529], ["H", 0.6667, 0.1667, 0.3529], ["H", 0.8333, 0.5, 0.3529], ["H", 0.0, 0.8333, 0.3529], ["H", 1.0, 0.3333, 0.3529], ["Ga", 0.0031, 0.5025, 0.9997], ["Ga", 0.1707, 0.834, 0.9984], ["Ga", 0.0028, 0.9999, 0.0018], ["Ga", 0.1715, 0.3357, 0.0006], ["Ga", 0.3345, 0.6665, 0.9995], ["Ga", 0.3398, 0.1678, 0.9999], ["Ga", 0.5034, 0.5002, 0.0015], ["Ga", 0.6698, 0.8356, 0.0013], ["Ga", 0.5042, 0.0049, 0.9991], ["Ga", 0.6743, 0.3351, 0.0008], ["Ga", 0.8345, 0.6656, 0.9992], ["Ga", 0.8368, 0.1695, 0.0014], ["N", 0.1687, 0.6671, 0.014], ["N", 0.3349, 0.0003, 0.0138], ["N", 0.1722, 0.1681, 0.0137], ["N", 0.3352, 0.5015, 0.0149], ["N", 0.5007, 0.8353, 0.013], ["N", 0.5048, 0.3329, 0.0143], ["N", 0.6702, 0.669, 0.0143], ["N", 0.8381, 0.0031, 0.0153], ["N", 0.6711, 0.1674, 0.015], ["N", 0.8384, 0.5018, 0.0147], ["N", 0.0027, 0.8327, 0.0133], ["N", 0.0049, 0.3367, 0.014], ["Ga", 0.1668, 0.6665, 0.0568], ["Ga", 0.3332, 0.9996, 0.0568], ["Ga", 0.1679, 0.1672, 0.0572], ["Ga", 0.3335, 0.5006, 0.0574], ["Ga", 0.4996, 0.8338, 0.0567], ["Ga", 0.5006, 0.3328, 0.0572], ["Ga", 0.6677, 0.6671, 0.0572], ["Ga", 0.834, 0.0007, 0.0578], ["Ga", 0.6669, 0.1665, 0.0574], ["Ga", 0.8341, 0.5002, 0.0572], ["Ga", 0.0006, 0.8326, 0.0567], ["Ga", 0.0008, 0.3343, 0.0571], ["N", 0.0, 0.5, 0.0714], ["N", 0.1667, 0.8333, 0.0714], ["N", 0.0, 0.0, 0.0714], ["N", 0.1667, 0.3333, 0.0714], ["N", 0.3333, 0.6667, 0.0714], ["N", 0.3333, 0.1667, 0.0714], ["N", 0.5, 0.5, 0.0714], ["N", 0.6667, 0.8333, 0.0714], ["N", 0.5, 0.0, 0.0714], ["N", 0.6667, 0.3333, 0.0714], ["N", 0.8333, 0.6667, 0.0714], ["N", 0.8333, 0.1667, 0.0714], ["Ga", 0.0, 0.5, 0.1145], ["Ga", 0.1667, 0.8333, 0.1145], ["Ga", 0.0, 0.0, 0.1145], ["Ga", 0.1667, 0.3333, 0.1145], ["Ga", 0.3333, 0.6667, 0.1145], ["Ga", 0.3333, 0.1667, 0.1145], ["Ga", 0.5, 0.5, 0.1145], ["Ga", 0.6667, 0.8333, 0.1145], ["Ga", 0.5, 0.0, 0.1145], ["Ga", 0.6667, 0.3333, 0.1145], ["Ga", 0.8333, 0.6667, 0.1145], ["Ga", 0.8333, 0.1667, 0.1145], ["N", 0.1667, 0.6667, 0.1286], ["N", 0.3333, 1.0, 0.1286], ["N", 0.1667, 0.1667, 0.1286], ["N", 0.3333, 0.5, 0.1286], ["N", 0.5, 0.8333, 0.1286], ["N", 0.5, 0.3333, 0.1286], ["N", 0.6667, 0.6667, 0.1286], ["N", 0.8333, 1.0, 0.1286], ["N", 0.6667, 0.1667, 0.1286], ["N", 0.8333, 0.5, 0.1286], ["N", 0.0, 0.8333, 0.1286], ["N", 1.0, 0.3333, 0.1286], ["Ga", 0.1667, 0.6667, 0.1717], ["Ga", 0.3333, 1.0, 0.1717], ["Ga", 0.1667, 0.1667, 0.1717], ["Ga", 0.3333, 0.5, 0.1717], ["Ga", 0.5, 0.8333, 0.1717], ["Ga", 0.5, 0.3333, 0.1717], ["Ga", 0.6667, 0.6667, 0.1717], ["Ga", 0.8333, 1.0, 0.1717], ["Ga", 0.6667, 0.1667, 0.1717], ["Ga", 0.8333, 0.5, 0.1717], ["Ga", 0.0, 0.8333, 0.1717], ["Ga", 1.0, 0.3333, 0.1717], ["N", 0.0, 0.5, 0.1858], ["N", 0.1667, 0.8333, 0.1858], ["N", 0.0, 0.0, 0.1858], ["N", 0.1667, 0.3333, 0.1858], ["N", 0.3333, 0.6667, 0.1858], ["N", 0.3333, 0.1667, 0.1858], ["N", 0.5, 0.5, 0.1858], ["N", 0.6667, 0.8333, 0.1858], ["N", 0.5, 0.0, 0.1858], ["N", 0.6667, 0.3333, 0.1858], ["N", 0.8333, 0.6667, 0.1858], ["N", 0.8333, 0.1667, 0.1858], ["Ga", 0.0, 0.5, 0.229], ["Ga", 0.1667, 0.8333, 0.229], ["Ga", 0.0, 0.0, 0.229], ["Ga", 0.1667, 0.3333, 0.229], ["Ga", 0.3333, 0.6667, 0.229], ["Ga", 0.3333, 0.1667, 0.229], ["Ga", 0.5, 0.5, 0.229], ["Ga", 0.6667, 0.8333, 0.229], ["Ga", 0.5, 0.0, 0.229], ["Ga", 0.6667, 0.3333, 0.229], ["Ga", 0.8333, 0.6667, 0.229], ["Ga", 0.8333, 0.1667, 0.229], ["N", 0.1667, 0.6667, 0.2431], ["N", 0.3333, 1.0, 0.2431], ["N", 0.1667, 0.1667, 0.2431], ["N", 0.3333, 0.5, 0.2431], ["N", 0.5, 0.8333, 0.2431], ["N", 0.5, 0.3333, 0.2431], ["N", 0.6667, 0.6667, 0.2431], ["N", 0.8333, 1.0, 0.2431], ["N", 0.6667, 0.1667, 0.2431], ["N", 0.8333, 0.5, 0.2431], ["N", 0.0, 0.8333, 0.2431], ["N", 1.0, 0.3333, 0.2431], ["H", 0.3333, 1.0, 0.2656], ["H", 0.1667, 0.1667, 0.2656], ["H", 0.3333, 0.5, 0.2656], ["H", 0.5, 0.8333, 0.2656], ["H", 0.6667, 0.6667, 0.2656], ["H", 0.6667, 0.1667, 0.2656], ["H", 0.8333, 0.5, 0.2656], ["H", 0.0, 0.8333, 0.2656], ["H", 1.0, 0.3333, 0.2656], ["O", 0.8572, 0.6463, 0.7108], ["O", 0.8113, 0.3906, 0.7768], ["O", 0.3444, 0.1716, 0.9573], ["Hf", 0.4523, 0.7917, 0.7879], ["O", 0.0563, 0.2623, 0.8659], ["Ti", 0.1045, 0.7686, 0.7901], ["O", 0.3124, 0.3364, 0.91], ["O", 0.8805, 0.8337, 0.8564], ["Hf", 0.3713, 0.5189, 0.934], ["O", 0.1003, 0.4751, 0.7668], ["O", 0.891, 0.3566, 0.9092], ["O", 0.8056, 0.9202, 0.9048], ["Hf", 0.1826, 0.6846, 0.9314], ["O", 0.5277, 0.6569, 0.9093], ["Hf", 0.0044, 0.3376, 0.6869], ["O", 0.8269, 0.1596, 0.7587], ["Hf", 0.9361, 0.3519, 0.865], ["O", 0.0065, 0.0162, 0.96], ["Hf", 0.1808, 0.1679, 0.9345], ["O", 0.8992, 0.9513, 0.7925], ["Ti", 0.7706, 0.0047, 0.7352], ["O", 0.1716, 0.4868, 0.9132], ["O", 0.3673, 0.694, 0.8261], ["O", 0.6193, 0.2885, 0.6568], ["O", 0.9883, 0.6603, 0.7613], ["O", 0.882, 0.2783, 0.8205], ["O", 0.1089, 0.9222, 0.7737], ["Hf", 0.1955, 0.6403, 0.7343], ["O", 0.9677, 0.4764, 0.7139], ["O", 0.864, 0.1792, 0.9603], ["O", 0.6131, 0.9473, 0.8124], ["O", 0.0401, 0.737, 0.8269], ["O", 0.2646, 0.0783, 0.6596], ["Ti", 0.9394, 0.3142, 0.7804], ["Hf", 0.264, 0.2699, 0.8663], ["Hf", 0.7531, 0.8584, 0.8226], ["O", 0.5879, 0.7012, 0.7954], ["O", 0.665, 0.0177, 0.7064], ["O", 0.4448, 0.4561, 0.7374], ["Hf", 0.5939, 0.2687, 0.8734], ["O", 0.3485, 0.8081, 0.7096], ["Ti", 0.2691, 0.9236, 0.6905], ["O", 0.2382, 0.2064, 0.7579], ["O", 0.5169, 0.056, 0.9604], ["O", 0.4922, 0.4795, 0.6576], ["Hf", 0.9834, 0.8219, 0.7342], ["Hf", 0.6132, 0.1662, 0.6863], ["O", 0.7747, 0.6322, 0.8962], ["Hf", 0.931, 0.6562, 0.8658], ["O", 0.5333, 0.6764, 0.7066], ["Ti", 0.991, 0.6392, 0.6786], ["O", 0.0051, 0.4964, 0.9573], ["O", 0.6279, 0.3728, 0.9111], ["Hf", 0.4159, 0.2486, 0.7328], ["Hf", 0.8045, 0.481, 0.737], ["O", 0.9782, 0.0072, 0.6564], ["O", 0.1736, 0.3313, 0.9588], ["Hf", 0.2789, 0.6217, 0.8653], ["Ti", 0.8479, 0.0126, 0.9431], ["O", 0.3124, 0.2832, 0.6993], ["Hf", 0.3778, 0.4865, 0.6879], ["Ti", 0.4817, 0.554, 0.8257], ["O", 0.6877, 0.3372, 0.9603], ["Ti", 0.5187, 0.1914, 0.9389], ["O", 0.6128, 0.8712, 0.7551], ["Hf", 0.1231, 0.1238, 0.6832], ["O", 0.61, 0.4999, 0.8256], ["O", 0.2067, 0.4773, 0.7146], ["O", 0.6106, 0.2169, 0.8245], ["O", 0.1168, 0.757, 0.7127], ["O", 0.3763, 0.6308, 0.758], ["O", 0.4845, 0.1163, 0.9026], ["O", 0.6941, 0.55, 0.7624], ["O", 0.7242, 0.1772, 0.8687], ["O", 0.8074, 0.4524, 0.8599], ["Hf", 0.8141, 0.5069, 0.9307], ["O", 0.6635, 0.8591, 0.6562], ["O", 0.0072, 0.6476, 0.906], ["O", 0.3085, 0.756, 0.8961], ["O", 0.8266, 0.6375, 0.9597], ["O", 0.3186, 0.6464, 0.9585], ["O", 0.4168, 0.087, 0.7093], ["O", 0.8186, 0.0324, 0.8456], ["O", 0.6404, 0.3164, 0.7188], ["O", 0.1577, 0.7978, 0.6597], ["O", 0.1302, 0.9798, 0.7102], ["O", 0.0734, 0.2563, 0.7867], ["O", 0.9868, 0.1697, 0.709], ["O", 0.1326, 0.1111, 0.8361], ["Hf", 0.964, 0.045, 0.8745], ["Hf", 0.2523, 0.4034, 0.7615], ["O", 0.0183, 0.5044, 0.6589], ["O", 0.1848, 0.8197, 0.9588], ["O", 0.2695, 0.7836, 0.775], ["O", 0.6068, 0.7174, 0.8531], ["O", 0.8249, 0.2155, 0.6637], ["Hf", 0.5148, 0.8231, 0.6824], ["Hf", 0.0996, 0.0917, 0.7932], ["Hf", 0.598, 0.6643, 0.7478], ["O", 0.3548, 0.4375, 0.7993], ["O", 0.4888, 0.2529, 0.7732], ["O", 0.3467, 0.4807, 0.8587], ["O", 0.7042, 0.8794, 0.962], ["O", 0.1502, 0.0824, 0.8937], ["O", 0.3623, 0.6476, 0.6609], ["Hf", 0.6388, 0.3777, 0.7972], ["O", 0.1574, 0.3283, 0.6616], ["O", 0.9956, 0.1695, 0.9171], ["O", 0.8743, 0.6518, 0.6554], ["O", 0.4752, 0.98, 0.662], ["Ti", 0.7085, 0.1231, 0.8303], ["Ti", 0.0112, 0.3433, 0.9342], ["Ti", 0.6894, 0.7339, 0.8897], ["O", 0.4835, 0.4936, 0.9622], ["O", 0.0809, 0.5496, 0.8568], ["O", 0.4291, 0.2652, 0.8563], ["O", 0.8145, 0.8505, 0.7346]]}, "structure_after_r2scan": {"lattice_angstrom": [[9.567, 5.524, 0.0], [-9.567, 5.524, 0.0], [0.0, 0.0, 45.369]], "sites_fractional": [["Ga", 0.9986, 0.499, 0.617], ["Ga", 0.1628, 0.8292, 0.6182], ["Ga", 0.9939, 0.9988, 0.6171], ["Ga", 0.1647, 0.3328, 0.6185], ["Ga", 0.3337, 0.6625, 0.6195], ["Ga", 0.3254, 0.1553, 0.6209], ["Ga", 0.4984, 0.4961, 0.6181], ["Ga", 0.6676, 0.8358, 0.6173], ["Ga", 0.496, 0.9966, 0.6186], ["Ga", 0.6596, 0.3287, 0.6179], ["Ga", 0.8322, 0.664, 0.6165], ["Ga", 0.8281, 0.1671, 0.6218], ["N", 0.1676, 0.6649, 0.6044], ["N", 0.3299, 0.995, 0.6046], ["N", 0.1668, 0.167, 0.605], ["N", 0.3306, 0.4971, 0.6043], ["N", 0.4952, 0.8307, 0.6042], ["N", 0.4908, 0.3249, 0.6046], ["N", 0.666, 0.6658, 0.6044], ["N", 0.8309, 0.0053, 0.6036], ["N", 0.663, 0.1621, 0.6049], ["N", 0.829, 0.4939, 0.6038], ["N", 0.9992, 0.8334, 0.6039], ["N", 0.9965, 0.33, 0.6052], ["Ga", 0.1678, 0.6669, 0.5614], ["Ga", 0.3333, 1.0, 0.5615], ["Ga", 0.1678, 0.1674, 0.5618], ["Ga", 0.3328, 0.4998, 0.5614], ["Ga", 0.4989, 0.8331, 0.5614], ["Ga", 0.498, 0.3316, 0.5617], ["Ga", 0.6664, 0.6667, 0.5612], ["Ga", 0.8329, 0.0017, 0.5613], ["Ga", 0.6668, 0.1656, 0.5618], ["Ga", 0.8325, 0.4986, 0.5609], ["Ga", 0.0004, 0.8338, 0.561], ["Ga", 0.999, 0.3318, 0.5618], ["N", 0.0, 0.5, 0.5471], ["N", 0.1667, 0.8333, 0.5471], ["N", 0.0, 0.0, 0.5471], ["N", 0.1667, 0.3333, 0.5471], ["N", 0.3333, 0.6667, 0.5471], ["N", 0.3333, 0.1667, 0.5471], ["N", 0.5, 0.5, 0.5471], ["N", 0.6667, 0.8333, 0.5471], ["N", 0.5, 0.0, 0.5471], ["N", 0.6667, 0.3333, 0.5471], ["N", 0.8333, 0.6667, 0.5471], ["N", 0.8333, 0.1667, 0.5471], ["Ga", 0.0, 0.5, 0.5039], ["Ga", 0.1667, 0.8333, 0.5039], ["Ga", 0.0, 0.0, 0.5039], ["Ga", 0.1667, 0.3333, 0.5039], ["Ga", 0.3333, 0.6667, 0.5039], ["Ga", 0.3333, 0.1667, 0.5039], ["Ga", 0.5, 0.5, 0.5039], ["Ga", 0.6667, 0.8333, 0.5039], ["Ga", 0.5, 0.0, 0.5039], ["Ga", 0.6667, 0.3333, 0.5039], ["Ga", 0.8333, 0.6667, 0.5039], ["Ga", 0.8333, 0.1667, 0.5039], ["N", 0.1667, 0.6667, 0.4898], ["N", 0.3333, 1.0, 0.4898], ["N", 0.1667, 0.1667, 0.4898], ["N", 0.3333, 0.5, 0.4898], ["N", 0.5, 0.8333, 0.4898], ["N", 0.5, 0.3333, 0.4898], ["N", 0.6667, 0.6667, 0.4898], ["N", 0.8333, 1.0, 0.4898], ["N", 0.6667, 0.1667, 0.4898], ["N", 0.8333, 0.5, 0.4898], ["N", 0.0, 0.8333, 0.4898], ["N", 1.0, 0.3333, 0.4898], ["Ga", 0.1667, 0.6667, 0.4467], ["Ga", 0.3333, 1.0, 0.4467], ["Ga", 0.1667, 0.1667, 0.4467], ["Ga", 0.3333, 0.5, 0.4467], ["Ga", 0.5, 0.8333, 0.4467], ["Ga", 0.5, 0.3333, 0.4467], ["Ga", 0.6667, 0.6667, 0.4467], ["Ga", 0.8333, 1.0, 0.4467], ["Ga", 0.6667, 0.1667, 0.4467], ["Ga", 0.8333, 0.5, 0.4467], ["Ga", 0.0, 0.8333, 0.4467], ["Ga", 1.0, 0.3333, 0.4467], ["N", 0.0, 0.5, 0.4326], ["N", 0.1667, 0.8333, 0.4326], ["N", 0.0, 0.0, 0.4326], ["N", 0.1667, 0.3333, 0.4326], ["N", 0.3333, 0.6667, 0.4326], ["N", 0.3333, 0.1667, 0.4326], ["N", 0.5, 0.5, 0.4326], ["N", 0.6667, 0.8333, 0.4326], ["N", 0.5, 0.0, 0.4326], ["N", 0.6667, 0.3333, 0.4326], ["N", 0.8333, 0.6667, 0.4326], ["N", 0.8333, 0.1667, 0.4326], ["Ga", 0.0, 0.5, 0.3895], ["Ga", 0.1667, 0.8333, 0.3895], ["Ga", 0.0, 0.0, 0.3895], ["Ga", 0.1667, 0.3333, 0.3895], ["Ga", 0.3333, 0.6667, 0.3895], ["Ga", 0.3333, 0.1667, 0.3895], ["Ga", 0.5, 0.5, 0.3895], ["Ga", 0.6667, 0.8333, 0.3895], ["Ga", 0.5, 0.0, 0.3895], ["Ga", 0.6667, 0.3333, 0.3895], ["Ga", 0.8333, 0.6667, 0.3895], ["Ga", 0.8333, 0.1667, 0.3895], ["N", 0.1667, 0.6667, 0.3753], ["N", 0.3333, 1.0, 0.3753], ["N", 0.1667, 0.1667, 0.3753], ["N", 0.3333, 0.5, 0.3753], ["N", 0.5, 0.8333, 0.3753], ["N", 0.5, 0.3333, 0.3753], ["N", 0.6667, 0.6667, 0.3753], ["N", 0.8333, 1.0, 0.3753], ["N", 0.6667, 0.1667, 0.3753], ["N", 0.8333, 0.5, 0.3753], ["N", 0.0, 0.8333, 0.3753], ["N", 1.0, 0.3333, 0.3753], ["H", 0.3333, 1.0, 0.3529], ["H", 0.1667, 0.1667, 0.3529], ["H", 0.3333, 0.5, 0.3529], ["H", 0.5, 0.8333, 0.3529], ["H", 0.6667, 0.6667, 0.3529], ["H", 0.6667, 0.1667, 0.3529], ["H", 0.8333, 0.5, 0.3529], ["H", 0.0, 0.8333, 0.3529], ["H", 1.0, 0.3333, 0.3529], ["Ga", 0.0026, 0.5036, 0.9997], ["Ga", 0.1699, 0.8352, 0.9986], ["Ga", 0.0018, 0.0007, 0.0014], ["Ga", 0.1707, 0.3369, 0.0005], ["Ga", 0.3337, 0.6678, 0.9995], ["Ga", 0.3387, 0.1687, 0.9996], ["Ga", 0.5033, 0.5019, 0.0011], ["Ga", 0.6692, 0.8366, 0.001], ["Ga", 0.5035, 0.0065, 0.999], ["Ga", 0.6737, 0.3363, 0.0005], ["Ga", 0.8339, 0.6668, 0.9991], ["Ga", 0.8366, 0.1711, 0.0014], ["N", 0.1682, 0.6683, 0.014], ["N", 0.3347, 0.0018, 0.0138], ["N", 0.1713, 0.1691, 0.0134], ["N", 0.3351, 0.5027, 0.0147], ["N", 0.5005, 0.8368, 0.0128], ["N", 0.5042, 0.3341, 0.014], ["N", 0.6698, 0.6703, 0.0142], ["N", 0.8376, 0.0043, 0.0151], ["N", 0.6708, 0.1689, 0.0148], ["N", 0.8378, 0.5028, 0.0145], ["N", 0.002, 0.8341, 0.0133], ["N", 0.0047, 0.338, 0.014], ["Ga", 0.1667, 0.6668, 0.0569], ["Ga", 0.3333, 0.0, 0.0568], ["Ga", 0.1678, 0.1673, 0.0571], ["Ga", 0.3334, 0.5007, 0.0573], ["Ga", 0.4996, 0.834, 0.0566], ["Ga", 0.5005, 0.3331, 0.0571], ["Ga", 0.6675, 0.6672, 0.0572], ["Ga", 0.8339, 0.0007, 0.0577], ["Ga", 0.6669, 0.1668, 0.0574], ["Ga", 0.8341, 0.5004, 0.0572], ["Ga", 0.0003, 0.8328, 0.0567], ["Ga", 0.0008, 0.3345, 0.0572], ["N", 0.0, 0.5, 0.0714], ["N", 0.1667, 0.8333, 0.0714], ["N", 0.0, 0.0, 0.0714], ["N", 0.1667, 0.3333, 0.0714], ["N", 0.3333, 0.6667, 0.0714], ["N", 0.3333, 0.1667, 0.0714], ["N", 0.5, 0.5, 0.0714], ["N", 0.6667, 0.8333, 0.0714], ["N", 0.5, 0.0, 0.0714], ["N", 0.6667, 0.3333, 0.0714], ["N", 0.8333, 0.6667, 0.0714], ["N", 0.8333, 0.1667, 0.0714], ["Ga", 0.0, 0.5, 0.1145], ["Ga", 0.1667, 0.8333, 0.1145], ["Ga", 0.0, 0.0, 0.1145], ["Ga", 0.1667, 0.3333, 0.1145], ["Ga", 0.3333, 0.6667, 0.1145], ["Ga", 0.3333, 0.1667, 0.1145], ["Ga", 0.5, 0.5, 0.1145], ["Ga", 0.6667, 0.8333, 0.1145], ["Ga", 0.5, 0.0, 0.1145], ["Ga", 0.6667, 0.3333, 0.1145], ["Ga", 0.8333, 0.6667, 0.1145], ["Ga", 0.8333, 0.1667, 0.1145], ["N", 0.1667, 0.6667, 0.1286], ["N", 0.3333, 1.0, 0.1286], ["N", 0.1667, 0.1667, 0.1286], ["N", 0.3333, 0.5, 0.1286], ["N", 0.5, 0.8333, 0.1286], ["N", 0.5, 0.3333, 0.1286], ["N", 0.6667, 0.6667, 0.1286], ["N", 0.8333, 1.0, 0.1286], ["N", 0.6667, 0.1667, 0.1286], ["N", 0.8333, 0.5, 0.1286], ["N", 0.0, 0.8333, 0.1286], ["N", 1.0, 0.3333, 0.1286], ["Ga", 0.1667, 0.6667, 0.1717], ["Ga", 0.3333, 1.0, 0.1717], ["Ga", 0.1667, 0.1667, 0.1717], ["Ga", 0.3333, 0.5, 0.1717], ["Ga", 0.5, 0.8333, 0.1717], ["Ga", 0.5, 0.3333, 0.1717], ["Ga", 0.6667, 0.6667, 0.1717], ["Ga", 0.8333, 1.0, 0.1717], ["Ga", 0.6667, 0.1667, 0.1717], ["Ga", 0.8333, 0.5, 0.1717], ["Ga", 0.0, 0.8333, 0.1717], ["Ga", 1.0, 0.3333, 0.1717], ["N", 0.0, 0.5, 0.1858], ["N", 0.1667, 0.8333, 0.1858], ["N", 0.0, 0.0, 0.1858], ["N", 0.1667, 0.3333, 0.1858], ["N", 0.3333, 0.6667, 0.1858], ["N", 0.3333, 0.1667, 0.1858], ["N", 0.5, 0.5, 0.1858], ["N", 0.6667, 0.8333, 0.1858], ["N", 0.5, 0.0, 0.1858], ["N", 0.6667, 0.3333, 0.1858], ["N", 0.8333, 0.6667, 0.1858], ["N", 0.8333, 0.1667, 0.1858], ["Ga", 0.0, 0.5, 0.229], ["Ga", 0.1667, 0.8333, 0.229], ["Ga", 0.0, 0.0, 0.229], ["Ga", 0.1667, 0.3333, 0.229], ["Ga", 0.3333, 0.6667, 0.229], ["Ga", 0.3333, 0.1667, 0.229], ["Ga", 0.5, 0.5, 0.229], ["Ga", 0.6667, 0.8333, 0.229], ["Ga", 0.5, 0.0, 0.229], ["Ga", 0.6667, 0.3333, 0.229], ["Ga", 0.8333, 0.6667, 0.229], ["Ga", 0.8333, 0.1667, 0.229], ["N", 0.1667, 0.6667, 0.2431], ["N", 0.3333, 1.0, 0.2431], ["N", 0.1667, 0.1667, 0.2431], ["N", 0.3333, 0.5, 0.2431], ["N", 0.5, 0.8333, 0.2431], ["N", 0.5, 0.3333, 0.2431], ["N", 0.6667, 0.6667, 0.2431], ["N", 0.8333, 1.0, 0.2431], ["N", 0.6667, 0.1667, 0.2431], ["N", 0.8333, 0.5, 0.2431], ["N", 0.0, 0.8333, 0.2431], ["N", 1.0, 0.3333, 0.2431], ["H", 0.3333, 1.0, 0.2656], ["H", 0.1667, 0.1667, 0.2656], ["H", 0.3333, 0.5, 0.2656], ["H", 0.5, 0.8333, 0.2656], ["H", 0.6667, 0.6667, 0.2656], ["H", 0.6667, 0.1667, 0.2656], ["H", 0.8333, 0.5, 0.2656], ["H", 0.0, 0.8333, 0.2656], ["H", 1.0, 0.3333, 0.2656], ["O", 0.8524, 0.6594, 0.7107], ["O", 0.8013, 0.3984, 0.7759], ["O", 0.3409, 0.1742, 0.957], ["Hf", 0.4456, 0.8007, 0.7898], ["O", 0.0537, 0.2714, 0.8662], ["Ti", 0.0957, 0.7789, 0.7901], ["O", 0.3079, 0.3386, 0.9101], ["O", 0.8794, 0.8469, 0.8556], ["Hf", 0.3656, 0.519, 0.9345], ["O", 0.0913, 0.4847, 0.7647], ["O", 0.8883, 0.361, 0.9091], ["O", 0.7977, 0.9283, 0.9043], ["Hf", 0.1777, 0.6878, 0.9317], ["O", 0.5103, 0.6589, 0.9075], ["Hf", 0.9989, 0.351, 0.6862], ["O", 0.8219, 0.1707, 0.7587], ["Hf", 0.9363, 0.3626, 0.8645], ["O", 0.0025, 0.0183, 0.9596], ["Hf", 0.1771, 0.1691, 0.9342], ["O", 0.8943, 0.9648, 0.7919], ["Ti", 0.759, 0.0102, 0.7367], ["O", 0.1697, 0.4922, 0.9127], ["O", 0.3654, 0.7004, 0.8276], ["O", 0.6212, 0.2979, 0.657], ["O", 0.9724, 0.6726, 0.7623], ["O", 0.8803, 0.2934, 0.8204], ["O", 0.1064, 0.9353, 0.7735], ["Hf", 0.2114, 0.6672, 0.7338], ["O", 0.9404, 0.4724, 0.7111], ["O", 0.8611, 0.1816, 0.9603], ["O", 0.6079, 0.9586, 0.8127], ["O", 0.0308, 0.7423, 0.8268], ["O", 0.2634, 0.0779, 0.6601], ["Ti", 0.9351, 0.3279, 0.7799], ["Hf", 0.2614, 0.2754, 0.8663], ["Hf", 0.751, 0.8707, 0.8227], ["O", 0.5837, 0.7144, 0.7955], ["O", 0.6639, 0.0295, 0.7062], ["O", 0.4347, 0.4655, 0.7359], ["Hf", 0.5932, 0.2786, 0.8734], ["O", 0.3518, 0.8205, 0.7092], ["Ti", 0.2585, 0.9448, 0.6884], ["O", 0.229, 0.2181, 0.7566], ["O", 0.5132, 0.0566, 0.9601], ["O", 0.4894, 0.49, 0.6576], ["Hf", 0.9769, 0.8316, 0.7343], ["Hf", 0.6072, 0.1747, 0.6869], ["O", 0.7691, 0.6431, 0.896], ["Hf", 0.926, 0.6665, 0.8665], ["O", 0.5318, 0.689, 0.7066], ["Ti", 0.9864, 0.6441, 0.6789], ["O", 0.0025, 0.4979, 0.9574], ["O", 0.6236, 0.3808, 0.911], ["Hf", 0.4114, 0.2591, 0.7325], ["Hf", 0.7958, 0.4918, 0.7364], ["O", 0.9821, 0.0205, 0.6559], ["O", 0.1715, 0.3341, 0.9586], ["Hf", 0.2794, 0.6273, 0.8674], ["Ti", 0.8431, 0.0158, 0.943], ["O", 0.3116, 0.29, 0.6977], ["Hf", 0.375, 0.497, 0.6879], ["Ti", 0.4768, 0.5629, 0.8255], ["O", 0.6862, 0.3394, 0.96], ["Ti", 0.5168, 0.1937, 0.9389], ["O", 0.6025, 0.8827, 0.7557], ["Hf", 0.1154, 0.1398, 0.6842], ["O", 0.6059, 0.5098, 0.8252], ["O", 0.2038, 0.4948, 0.7135], ["O", 0.6092, 0.2293, 0.8242], ["O", 0.1121, 0.765, 0.7131], ["O", 0.3739, 0.6438, 0.7581], ["O", 0.4855, 0.1234, 0.9024], ["O", 0.679, 0.5544, 0.762], ["O", 0.7222, 0.1879, 0.8685], ["O", 0.8062, 0.4638, 0.8605], ["Hf", 0.8096, 0.5101, 0.9305], ["O", 0.6646, 0.8706, 0.6557], ["O", 0.0011, 0.651, 0.9064], ["O", 0.3019, 0.7644, 0.8968], ["O", 0.824, 0.6405, 0.9597], ["O", 0.3139, 0.6476, 0.9587], ["O", 0.4109, 0.0951, 0.7092], ["O", 0.8184, 0.0461, 0.8449], ["O", 0.6283, 0.328, 0.7187], ["O", 0.1525, 0.8019, 0.6594], ["O", 0.1218, 0.9888, 0.7094], ["O", 0.0686, 0.2697, 0.7865], ["O", 0.9904, 0.1871, 0.7088], ["O", 0.1317, 0.1237, 0.8352], ["Hf", 0.9595, 0.0531, 0.8744], ["Hf", 0.2438, 0.4144, 0.7608], ["O", 0.0215, 0.5153, 0.6581], ["O", 0.1798, 0.823, 0.9589], ["O", 0.2622, 0.7906, 0.7756], ["O", 0.6055, 0.7279, 0.8531], ["O", 0.8263, 0.2237, 0.6626], ["Hf", 0.5148, 0.8348, 0.6818], ["Hf", 0.0952, 0.1046, 0.7926], ["Hf", 0.5883, 0.6729, 0.7481], ["O", 0.3537, 0.4518, 0.7978], ["O", 0.4759, 0.2563, 0.7735], ["O", 0.3454, 0.4845, 0.858], ["O", 0.7015, 0.8785, 0.9615], ["O", 0.1445, 0.0856, 0.8932], ["O", 0.363, 0.659, 0.6604], ["Hf", 0.6291, 0.3848, 0.7964], ["O", 0.1559, 0.339, 0.6612], ["O", 0.9922, 0.1732, 0.917], ["O", 0.8685, 0.6528, 0.6555], ["O", 0.479, 0.9932, 0.6612], ["Ti", 0.7063, 0.1355, 0.83], ["Ti", 0.0071, 0.3457, 0.934], ["Ti", 0.679, 0.7406, 0.8902], ["O", 0.485, 0.4995, 0.9617], ["O", 0.0841, 0.5583, 0.8569], ["O", 0.4262, 0.2699, 0.8563], ["O", 0.8064, 0.8599, 0.7352]]}, "definitions": "The barrier for holes is the channel's valence edge less the insulator's, and that for electrons is the insulator's conduction edge less the channel's. By our own rule, the glass's valence edge passes over one filled level for every 20 anions, which in oxides usually puts it 0.2 to 0.7 eV under the highest, and with nitrogen can put it further. Its conduction edge passes over up to as many empty levels that are spread over fewer than ten atoms.", "run_times": ["r²SCAN and HSE06 on the channel's crystal (4 atoms): 11 s on 16 vCPUs (Intel Xeon).", "melt, quench and vibrations of the glass with PET-MAD, 6 runs (99 atoms): 1,071 to 1,687 s each on 4 vCPUs (AMD EPYC, Intel Xeon).", "r²SCAN relaxation of the glass in the DFT code, 6 runs (99 atoms): 210 to 593 s each on 16 vCPUs (AMD EPYC).", "levels of the glass in the DFT code, once with HSE06 and twice with dielectric-dependent PBE0, 6 runs (99 atoms): 359 to 707 s each on 16 vCPUs (AMD EPYC, Intel Xeon).", "melt and quench of the insulator on the channel with PET-MAD, 10 runs (285 atoms): 760 to 2,083 s each on 16 vCPUs (AMD EPYC, Intel Xeon).", "r²SCAN relaxation of the stack in the DFT code, 10 runs (375 atoms): 418 to 1,786 s each on 16 vCPUs (AMD EPYC, Intel Xeon)."]}